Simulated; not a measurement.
{"formula": "Ca3Au4Ga7", "space_group": "C2/m", "property": "Bader charges", "method": {"name": "r²SCAN, with Bader's analysis of the density", "program": "our DFT code", "known_error": "In our tests on over 100 crystals, our DFT code's and VASP's mean charges of an element differed by 0.01 e in the median, and by about 0.3 e at most, in perchlorates, where our DFT code's match a calculation with all the electrons."}, "notes": ["Sites are numbered by element in the order of the structure's list, and are given only where an element's atoms differ by 0.05 e or more.", "A Bader charge is not an oxidation state: in a salt it's usually smaller, and in an alloy it also counts how the atoms share the space.", "Our own script averages the atoms' charges, and gives any maximum of the density on a bond between two like atoms of a non-metal or metalloid to those atoms.", "Electrons between the atoms, as in an electride, count as an atom's unless the density has a maximum there.", "The values leave out spin–orbit coupling."], "structure": {"cell": {"a": 15.994, "b": 4.41, "c": 9.5, "beta": 125.17}, "sites": [["Ca", "2a", 0, 0, 0], ["Ca", "4i", 0.3031, 0, 0.3028], ["Au", "4i", 0.1296, 0, 0.8551], ["Au", "4i", 0.3435, 0, 0.7119], ["Ga", "2c", 0, 0, 0.5], ["Ga", "4i", 0.1457, 0, 0.4251], ["Ga", "4i", 0.3281, 0, 0.9685], ["Ga", "4i", 0.4968, 0, 0.2961]], "relaxed_in": "r²SCAN", "starting_structure": "a calculated one from the Alexandria database"}, "values": {"mean_charges_e": {"Ca": 1.41, "Au": -1.24, "Ga": 0.1}, "charges_of_unlike_sites_e": {"Ca1": 1.46, "Ca2": 1.39, "Au1": -1.17, "Au2": -1.3, "Ga1": -0.11, "Ga2": 0.09, "Ga3": 0.23, "Ga4": 0.09}, "mean_basin_volumes_Å3": {"Ca": 13.6, "Au": 26.9, "Ga": 17.9}}, "ground_state": {"method": "r²SCAN", "program": "our DFT code", "energy_above_hull_meV_per_atom": 23, "magnetic_order": "none"}, "run_times": {"this_property": ["Our DFT code, r²SCAN single point with Bader charges (14 atoms, 360 k-points): 25 s on 16 vCPUs (AMD EPYC)."]}}